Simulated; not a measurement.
{"formula": "Sc3ZnN", "space_group": "Pm-3m", "property": "surface energy and work function", "of": {"face": "(1 1 1)", "terminations": ["N, with Sc3Zn at 1.27 Å beneath it as cut", "Sc3Zn, with N at 1.27 Å beneath it as cut"]}, "method": {"name": "r²SCAN on a slab", "program": "dft", "known_error": "In our r²SCAN tests, work functions were 0.2 eV too low on average and up to 0.7 (37 faces of 16 crystals), and five elements' mean surface energies within 21% of measurement; compounds' are untested."}, "notes": ["The surface stress is rough: in our test on one face of a metal, it went from 0.8 to 1.9 N/m with the mesh and the thickness.", "The cut breaks 18.0 Sc–Sc (3.10 Å), 18.0 Sc–Zn (3.10 Å) and 9.0 Sc–N (2.19 Å) bonds per nm², for the two new faces together.", "The slab's two sides differ, so its energy and stress are their means, and any pair of numbers is in the order of the terminations.", "The slab is bare and stoichiometric. A learned potential (PET-OMat) chose its cut and starting positions, from which r²SCAN relaxed it, with its middle held. A reconstruction may have been missed, and no other thickness was tried."], "caution": "The crystal's structure or ground state is in some doubt; see the notes after the results.", "structure": {"cell": {"a": 4.387}, "sites": [["Sc", "3c", 0, 0.5, 0.5], ["Zn", "1a", 0, 0, 0], ["N", "1b", 0.5, 0.5, 0.5]], "relaxed_in": "r²SCAN", "starting_structure": "a calculated one, made by putting other elements into a structure from the Materials Project or the Crystallography Open Database and relaxing it with the learned potential PET-OMat", "slab": {"atoms": 30, "thickness_A": 15.2, "surface_cell": {"a": 6.2, "b": 6.2, "gamma": 60.0}}}, "values": {"mean_surface_energy_J_per_m2": 2.07, "work_function_eV": [4.47, 4.19], "mean_tensile_surface_stress_averaged_over_directions_N_per_m": -0.2, "outer_atoms_move_out_from_slab_middle_A": [{"N": -0.36}, {"Zn": -0.17, "Sc": 0.01}]}, "ground_state": {"method": "r²SCAN", "program": "dft", "energy_above_hull_meV_per_atom": 11, "magnetic_order": "none"}, "notes_on_the_results": {"notes": ["Another cut of this face gives 2.05 J/m².", "The remaining notes are on the crystal's structure and ground state.", "The crystal lies 11 meV per atom above another structure of this formula, one from OQMD in space group R-3c."]}, "run_times": {"this_property": ["The learned potential PET-OMat, first guess at the structure, which DFT may not use (5 atoms): 8 s on 4 vCPUs (Intel Xeon).", "The learned potential PET-OMat, screening and relaxations of candidate slabs, 3 runs (at most 112 atoms): from 38 s (1 face) to 2.5 min (7 faces) on 16 vCPUs, summing to 4.2 min.", "r²SCAN relaxation in a fixed cell (20 atoms, 81 k-points, cell with vacuum, 5 steps): 1.8 min on 4 vCPUs (Intel Xeon Platinum 8488C).", "r²SCAN relaxation in a fixed cell, 3 runs (cell with vacuum): from 25 s (25 atoms, 54 k-points, 5 steps) to 3.3 min (60 atoms, 24 k-points, 8 steps) on 16 vCPUs, summing to 4.2 min.", "r²SCAN single point, 4 runs: from 22 s (5 atoms, 2,535 k-points) to 69 s (20 atoms, 169 k-points, cell with vacuum) on 4 vCPUs (Intel Xeon), summing to 3.0 min.", "r²SCAN single point, 4 runs: from 35 s (30 atoms, 81 k-points, cell with vacuum) to 2.4 min (60 atoms, 54 k-points, cell with vacuum) on 16 vCPUs (Intel Xeon), summing to 4.8 min.", "Together these used 3.8 vCPU-hours.", "These runs were for 4 cuts of its faces together."]}}